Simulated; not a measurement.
{"formula": "Cr3GaN", "space_group": "P-4m2", "property": "phonon-limited electrical resistivity", "method": {"name": "An attempt at harmonic phonons and their coupling to each spin's electrons by linear response in PBEsol, without spin–orbit coupling", "program": "dft", "known_error": "It leaves out magnons and disorder of the spins, and in our tests it gave 0.24 to 0.79 times the measured resistivities of seven magnets that are ordered at 300 K, and Fe's current a polarisation of 21%, against 77% measured in a film (arXiv:2412.20531)."}, "notes": ["It's in PBEsol since we don't run r²SCAN's linear response on magnets.", "The remaining notes are on the crystal's structure and ground state.", "A non-collinear magnetic order, of which none was calculated, may be lower.", "r²SCAN can give a metal moments that are too large, or that the real one lacks, and can choose the wrong order."], "values": {"resistivity_300K_microohm_cm": null}, "structure": {"cell": {"a": 3.977, "c": 3.963}, "sites": [["Cr", "1a", 0, 0, 0], ["Cr", "2g", 0, 0.5, 0.4449], ["Ga", "1b", 0.5, 0.5, 0], ["N", "1d", 0, 0, 0.5]], "relaxed_in": "r²SCAN", "starting_structure": "a calculated one from the Materials Project"}, "ground_state": {"method": "r²SCAN", "program": "dft", "energy_above_hull_meV_per_atom": 45, "magnetic_order": "antiferromagnetic"}, "notes_on_the_results": {"notes": ["No value is given. PBEsol loses its moments, so the response would be of another state than the ground state's. Either state may be the real one.", "The remaining notes are on the crystal's structure and ground state.", "The crystal's relaxation began in space group Pm-3m with 5 atoms in the primitive cell, and didn't keep that symmetry."]}, "run_times": {"this_property": ["PBEsol single point, 2 runs (10 atoms, spin-polarised): 8 s (64 k-points) and 20 s (810 k-points) on 4 vCPUs (AMD EPYC).", "PBEsol relaxation, 2 runs (10 atoms): 10 s (810 k-points, 4 steps) and 16 s (294 k-points, spin-polarised, 8 steps) on 16 vCPUs (AMD EPYC).", "PBEsol relaxation (10 atoms, 384 k-points, 5 steps): 17 s on 4 vCPUs (AMD EPYC).", "Together these used 9.9 vCPU-minutes."]}}